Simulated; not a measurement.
{"title": "HF breaking the Si–Si back bond of (*Si)₂SiF₂, with NH₃ as the proton's relay, on Si(100)-(2×1), with one H on each dimer atom (after 1 HF)", "sort": "cleavage of a back bond", "process": "chemical etching, by neutral molecules or atoms in a vacuum, with no ions, light or solvent", "equation": "(*Si)₂SiF₂ + HF(g) + NH₃(g) → (*Si)SiF₃ + *SiH + NH₃(g)", "notation": "A star marks an atom that is bound to the rest of the solid, a dot a dangling bond, and (g) one molecule or atom in the gas.", "surface": "Si(100)-(2×1), with one H on each dimer atom. On the reacting Si atom, F took the place of H. The surface had already been through (*Si)₂(*SiH)SiF + HF(g) → (*Si)₂SiF₂ + *SiH₂. Each earlier step gave the lowest such product that a search found, whatever its barrier.", "molecules": ["HF, hydrogen fluoride", "NH₃, ammonia"], "series": [{"series": "A molecule breaks one of a surface atom's bonds (the etchant: HF; the surface: Si(100)-(2×1), with one H on each dimer atom; the site: 1; the bond: to *Si (a back bond); the atom's end groups: F₂; the atom's bonds to the solid: 2; the earlier steps: 1 × HF)", "what_changes": "the proton's relay", "here": "NH₃"}, {"series": "A molecule breaks one of a surface atom's bonds (the etchant: HF; the proton's relay: NH₃; the atom's end groups: F₂; the atom's bonds to the solid: 2; the earlier steps: 1 × HF; the kind of bond: one to the solid)", "what_changes": "the surface and its site, and where an atom has unlike bonds the one that breaks", "here": "Si(100)-(2×1), with one H on each dimer atom; site 1; (*Si)₂SiF₂; bond to *Si (a back bond)"}, {"series": "A molecule breaks one of a surface atom's bonds (the etchant: HF; the proton's relay: NH₃; the surface: Si(100)-(2×1), with one H on each dimer atom; the site: 1; the atom's end groups at first: F; the kind of bond: one to the solid; the earlier steps' gas: HF)", "what_changes": "the number of earlier steps on that atom, and where an atom has unlike bonds the one that breaks", "here": "1, (*Si)₂SiF₂, bond to *Si (a back bond)"}], "method": {"slab": "The slab was cut from the bulk crystal, with 7 atomic layers and an H-capped back. The lowest 2 layers and their H are held. For this record DFT relaxed all but the 32 held atoms of the slab's 82 (Si₅₆H₂₄F₂), in a periodic cell of 10.87 by 10.87 Å at 90° (1.18 nm²) that is 27.5 Å high.", "dft": "Plane-wave PAW DFT, with a cutoff of 570 eV (around which the plane waves fade out), a 2×2 mesh of k-points shifted from Γ by 0.5 and 0.5 of a step, Gaussian smearing of 0.01 eV and a dipole correction. Each gas is one molecule in a box, at the same cutoff. Structures were converged on r²SCAN+rVV10's own forces, to 0.03 eV/Å unless a doubt says otherwise, by our optimiser, in which a learned potential only chooses the next point. Each energy is then a single point with a search for lower electronic states, magnetic ones included. The values in HSE06-D3(BJ), rev-vdW-DF2, RPBE and ωB97M-V are such single points on r²SCAN+rVV10's structures, and not those methods' own minima or saddles. RPBE has no dispersion term, so can put a state that dispersion binds, as it does a large adsorbed molecule, far too high.", "search": "Paths were searched with the potential PET-MAD (PET-MAD-S 1.6, learned from r²SCAN without spin), with D3(BJ) added. From 2 choices of reacting atoms it relaxed 154 poses with the bonds half made, tried to climb from 5 of them to saddles, and drove the bonds from 16 other starts, and found 16 paths, repeats included. 5 of the lowest paths were then tried in DFT. The record gives one that runs downhill from the gas if there is one, and otherwise the lowest, preferring those without side reactions. Each saddle has a negative curvature in DFT, and was followed down on both sides. A lower path, or another reaction altogether, may exist. Any barrier between the gas and the path's start wasn't searched for in DFT. Beside those counts, a second search from 23 new starts, with another learned potential, offered DFT two further paths. The lowest product was also sought by a second search, from new starts.", "clusters": "A value “on a cluster” is the slab's in ωB97M-V, plus the named method's less ωB97M-V's on H16F3NSi6, which is cut from each structure around the reacting atoms, with H on its 11 cut bonds. A gas is its own cluster. Those runs are the DFT code's, all-electron and scalar-relativistic, with the functionals in x2c-TZVPPall with added diffuse functions, and with no counterpoise correction. CCSD(T) is on restricted Hartree–Fock orbitals, with a frozen core and frozen natural orbitals, in x2c-TZVPPall, and MP2 adds the step to x2c-QZVPPall with diffuse functions, without extrapolating. Whatever the cluster leaves out, such as most of a molecule's binding by dispersion, stays the hybrid's. As a test of the cut, the change from r²SCAN+rVV10 to ωB97M-V in the barrier differs by 0.00 eV between cluster and slab, or 1% of that value.", "zero_point_terms": "They are harmonic, from the vibrations of 15 atoms at and around the reacting bonds, with all the others held.", "warnings": "The optimiser's points go through the program's interface for dynamics, which can warn of a trajectory's energy whenever the search jumps to an unrelated structure. A real change of electronic state at a given structure shows against its single point, and is then listed as a doubt."}, "known_errors": ["Where 17 saddles from the same search were set against experiments, mostly for small molecules on silicon and metals, r²SCAN+rVV10's energy from the gas was off by 0.38 eV on average (70% of their mean size), and too low in 16. Against seven measured activation energies of eliminations from silanes, halodisilanes and germanes in the gas, r²SCAN+rVV10 with zero-point terms was off by 0.18 eV on average (8%), and missed our mark on the changes between like reactions (0.28 eV off, or about 100% of their mean size). On those molecules ωB97M-V (7%) and CCSD(T) (5%) met our marks. The highest step of one atom's removal didn't predict the measured activation energies of eight whole etches of Si and SiO₂, and missed our mark. Three of those, all by halogens or their atoms, had a stage for which no path to a stable product was found, and the other five were off by 0.8 eV on average (about 80%).", "In a random 44 steps with a whole barrier, a harder search from another seed moved that by a mean 0.04 eV (3%), and lowered no highest saddle by over 0.05 eV, but in two it found only a barrier 0.3 or 0.5 eV (5 or 48%) higher. Of eight with a partial or stray path, it lowered one by 1.05 eV (75% of those barriers' mean). Of 11 with no barrier, it gave a saddle in one. ", "Energies are electronic ones, extrapolated to no smearing, with no zero-point, thermal or entropy terms and no spin–orbit coupling. They hold for this slab and coverage, and the slab's size wasn't varied for this case.", "A surface that earlier steps prepared may not be in its lowest form. "], "doubts": ["This is the flat monohydride, whereas a wafer that was last cleaned in HF is rougher and richer in H."], "reacting_bonds": {"mechanism_searched": "The reacting Si atom gains F, and the Si atom from which it parts gains H. The proton goes by way of NH₃, which takes it and gives up one of its own.", "site_and_mechanism": "by a relay", "bonds_to_form": ["Si49–F83", "N85–H84", "Si41–H86"], "bonds_to_break": ["F83–H84", "N85–H86", "Si49–Si41"]}, "outcome": "Three saddles were found on the path.", "values": [{"quantity": "barrier", "definition": "The energy of saddle 3 less that of the adsorbed complex. It's the path's largest rise from a minimum to a later saddle. The path itself starts 0.14 eV above the latter, and no barrier between those two was calculated.", "eV": {"r²SCAN+rVV10": 0.55, "CCSD(T) on a cluster": 0.69, "HSE06-D3(BJ)": 0.66, "rev-vdW-DF2": 0.65, "RPBE": 0.81, "ωB97M-V": 0.69}, "agreement": "The slab's 4 methods with dispersion span 0.14 eV, or 25% of r²SCAN+rVV10's value.", "zero_point_term_to_add_eV": {"r²SCAN+rVV10": -0.07}}, {"quantity": "saddle's energy from the gas", "definition": "The energy of saddle 3 less that of the reactants apart. It's negative where the saddle lies below the gas's level.", "eV": {"r²SCAN+rVV10": -0.49, "CCSD(T) on a cluster": -0.18, "HSE06-D3(BJ)": -0.24, "rev-vdW-DF2": -0.3, "RPBE": 0.52, "ωB97M-V": -0.27}, "agreement": "The slab's 4 methods with dispersion agree on the sign, and span 0.25 eV, or 51% of r²SCAN+rVV10's value. RPBE, without dispersion, has the opposite sign to r²SCAN+rVV10.", "zero_point_term_to_add_eV": {"r²SCAN+rVV10": 0.09}}, {"quantity": "reverse barrier", "definition": "The energy of saddle 3 less that of the path's end. It's the largest such rise on the way back from the path's end.", "eV": {"r²SCAN+rVV10": 1.04, "CCSD(T) on a cluster": 1.33, "HSE06-D3(BJ)": 1.03, "rev-vdW-DF2": 1.01, "RPBE": 1.16, "ωB97M-V": 1.31}, "agreement": "The slab's 4 methods with dispersion span 0.30 eV, or 29% of r²SCAN+rVV10's value.", "zero_point_term_to_add_eV": {"r²SCAN+rVV10": 0.0}}, {"quantity": "adsorption energy", "definition": "The energy of the adsorbed complex less that of the reactants apart. It's negative where the gas binds, before it reacts. Only places near the reacting sites were searched.", "eV": {"r²SCAN+rVV10": -1.04, "CCSD(T) on a cluster": -0.87, "HSE06-D3(BJ)": -0.9, "rev-vdW-DF2": -0.95, "RPBE": -0.29, "ωB97M-V": -0.96}, "agreement": "The slab's 4 methods with dispersion agree on the sign, and span 0.14 eV, or 13% of r²SCAN+rVV10's value. RPBE, without dispersion, has the same sign as r²SCAN+rVV10.", "zero_point_term_to_add_eV": {"r²SCAN+rVV10": 0.16}}, {"quantity": "reaction energy", "definition": "The energy of the products apart less that of the reactants apart. It's negative where the step releases energy. The surface after was relaxed from this path's end, and may not be in its lowest form.", "eV": {"r²SCAN+rVV10": -1.29, "CCSD(T) on a cluster": -1.27, "HSE06-D3(BJ)": -1.06, "rev-vdW-DF2": -1.11, "RPBE": -0.74, "ωB97M-V": -1.32}, "agreement": "The slab's 4 methods with dispersion agree on the sign, and span 0.26 eV, or 20% of r²SCAN+rVV10's value. RPBE, without dispersion, has the same sign as r²SCAN+rVV10.", "zero_point_term_to_add_eV": {"r²SCAN+rVV10": 0.03}}, {"quantity": "reaction energy before anything leaves", "definition": "The energy of the path's end less that of the reactants apart.", "eV": {"r²SCAN+rVV10": -1.53, "CCSD(T) on a cluster": -1.51, "HSE06-D3(BJ)": -1.28, "rev-vdW-DF2": -1.31, "RPBE": -0.64, "ωB97M-V": -1.58}, "agreement": "The slab's 4 methods with dispersion agree on the sign, and span 0.30 eV, or 20% of r²SCAN+rVV10's value. RPBE, without dispersion, has the same sign as r²SCAN+rVV10.", "zero_point_term_to_add_eV": {"r²SCAN+rVV10": 0.09}}, {"quantity": "desorption energy of what leaves", "definition": "The energy of the products apart less that of the path's end. It includes the surface's relaxation afterwards, and no barrier to it was searched for.", "eV": {"r²SCAN+rVV10": 0.24, "CCSD(T) on a cluster": 0.24, "HSE06-D3(BJ)": 0.22, "rev-vdW-DF2": 0.21, "RPBE": -0.09, "ωB97M-V": 0.25}, "agreement": "The slab's 4 methods with dispersion agree on the sign, and span 0.04 eV, or 17% of r²SCAN+rVV10's value. RPBE, without dispersion, has the opposite sign to r²SCAN+rVV10.", "zero_point_term_to_add_eV": {"r²SCAN+rVV10": -0.06}}], "rate_constants": {"about": "log₁₀ of rates in s⁻¹ over one saddle at one site, by harmonic transition-state theory. Each takes its method's energies, and r²SCAN+rVV10's quantum vibrations of the atoms that the zero-point terms cover, with those under 50 cm⁻¹ raised to that. The spread is that of the methods with dispersion. It isn't the whole error, since tunnelling, other paths, anharmonic motion and the other atoms' entropy are left out. None is given where a barrier is too low for the theory, or from a molecule that the method binds by under 3kT. They haven't been checked against measurements, and aren't rates of growth or etching.", "tables": [{"of": "From the adsorbed complex over saddle 3. The molecule can desorb instead, so this doesn't rank gases by how readily they react.", "rates": [{"celsius": 25, "log10_per_second": {"r²SCAN+rVV10": 3.8, "CCSD(T) on a cluster": 1.3, "HSE06-D3(BJ)": 1.9, "rev-vdW-DF2": 2.1, "RPBE": -0.6, "ωB97M-V": 1.4}, "spread_in_decades": 2.5}, {"celsius": 250, "log10_per_second": {"r²SCAN+rVV10": 7.2, "CCSD(T) on a cluster": 5.8, "HSE06-D3(BJ)": 6.1, "rev-vdW-DF2": 6.2, "RPBE": null, "ωB97M-V": 5.8}, "spread_in_decades": 1.4}, {"celsius": 600, "log10_per_second": {"r²SCAN+rVV10": 9.0, "CCSD(T) on a cluster": 8.2, "HSE06-D3(BJ)": 8.4, "rev-vdW-DF2": 8.5, "RPBE": null, "ωB97M-V": 8.2}, "spread_in_decades": 0.8}]}, {"of": "Backwards from the path's end over saddle 3. The molecule can desorb instead, so this doesn't rank gases by how readily they react.", "rates": [{"celsius": 25, "log10_per_second": {"r²SCAN+rVV10": -5.8, "CCSD(T) on a cluster": -10.8, "HSE06-D3(BJ)": -5.7, "rev-vdW-DF2": -5.4, "RPBE": null, "ωB97M-V": -10.4}, "spread_in_decades": 5.4}, {"celsius": 250, "log10_per_second": {"r²SCAN+rVV10": 1.5, "CCSD(T) on a cluster": -1.3, "HSE06-D3(BJ)": 1.6, "rev-vdW-DF2": 1.8, "RPBE": null, "ωB97M-V": -1.1}, "spread_in_decades": 3.1}]}]}, "notes": ["Where two minima follow each other on the path, the saddle between them wasn't located. They can differ in conformation or in bonding.", "A separate search over sites and conformers found no product of this equation alone that lies more than 0.05 eV below this path's.", "HSE06-D3(BJ)'s values are less sure, since the program warned of saddle 2 and saddle 3 (dispersion reference change)."], "states": {"about": "All of these are r²SCAN+rVV10's, unless a key names another method. An atom's number is its place in the cell, and a bonded neighbour is any atom within about 1.3 times the sum of the covalent radii, which at a saddle can be a mere contact. Energies count from the surface before the step, with any arriving gas far away. An imaginary wavenumber is from DFT's curvature along a direction that the optimiser's model gave, so its size is a lower limit. Stiff vibrations are the harmonic ones above 1300 cm⁻¹, of the atoms around the reacting bonds alone. Bader's charges are left out where their basins were doubtful, and on a slab with covalent bonds between like atoms, where their signs can mislead. Löwdin's are on another scale, and are too positive by the electrons that their orbitals miss, as their mean shows. A slab's gap and edges are those of the whole thin slab at its k-points, surface states and underside included, so they aren't the material's own. Those points omit Γ, so they can overstate even the slab's gap, and serve only to compare states. Where a molecule has no bound empty level, its LUMO is a state of its box. The dipole is the whole cell's, and is positive where its positive end is on top.", "in_order": [{"state": "the surface before the step", "is": "a minimum", "lengths_Å": {"Si49–Si41": 2.34}, "stiff_vibrations_per_cm": [2166], "bonded_neighbours_Å": {"Si41": "Si49 2.34, Si37 2.35, Si50 2.36, Si34 2.37", "Si49": "F81 1.60, F80 1.61, Si41 2.34, Si48 2.34"}, "loewdin_charges_e": {"Si41": -0.07, "Si49": 1.23, "mean of all atoms": 0.04}, "gap_eV": {"r²SCAN+rVV10": 1.71, "HSE06-D3(BJ)": 2.15}, "band_edges_from_the_vacuum_eV": {"r²SCAN+rVV10": {"highest_filled": -5.43, "lowest_empty": -3.72}, "HSE06-D3(BJ)": {"highest_filled": -5.69, "lowest_empty": -3.54}}, "dipole_e_Å": -0.1}, {"state": "the first arriving gas", "is": "a molecule of HF", "lengths_Å": {"F83–H84": 0.92}, "stiff_vibrations_per_cm": [4095], "bonded_neighbours_Å": {"F83": "H84 0.92", "H84": "F83 0.92"}, "loewdin_charges_e": {"F83": -0.46, "H84": 0.53, "mean of all atoms": 0.04}, "homo_lumo_gap_eV": {"r²SCAN+rVV10": 9.73, "HSE06-D3(BJ)": 10.74}}, {"state": "the second arriving gas", "is": "a molecule of NH₃", "lengths_Å": {"N85–H86": 1.01}, "stiff_vibrations_per_cm": [1670, 1671, 3475, 3592, 3594], "bonded_neighbours_Å": {"N85": "H88 1.01, H86 1.01, H87 1.01", "H86": "N85 1.01"}, "loewdin_charges_e": {"N85": -0.82, "H86": 0.33, "mean of all atoms": 0.04}, "homo_lumo_gap_eV": {"r²SCAN+rVV10": 6.23, "HSE06-D3(BJ)": 6.76}}, {"state": "the adsorbed complex", "is": "a minimum off the path, the lowest that was found with the gas whole, which may lie at another site", "energy_eV": -1.04, "lengths_Å": {"N85–H84": 1.48, "F83–H84": 1.02, "N85–H86": 1.01, "F83–Si41": 3.0, "F83–Si46": 3.04}, "stiff_vibrations_per_cm": [1651, 1666, 2182, 2307, 3467, 3580, 3604], "bonded_neighbours_Å": {"Si41": "Si49 2.34, Si50 2.36, Si37 2.36, Si34 2.38", "Si46": "Si35 2.35, Si51 2.35, Si54 2.35, Si34 2.38", "F83": "H84 1.02", "H84": "F83 1.02", "N85": "H87 1.01, H88 1.01, H86 1.01", "H86": "N85 1.01"}, "loewdin_charges_e": {"Si41": -0.02, "Si46": 0.06, "F83": -0.52, "H84": 0.41, "N85": -0.7, "H86": 0.35, "mean of all atoms": 0.04}, "gap_eV": {"r²SCAN+rVV10": 1.71, "HSE06-D3(BJ)": 2.15}, "dipole_e_Å": 0.54}, {"state": "the path's start", "is": "a minimum", "energy_eV": -0.9, "lengths_Å": {"Si49–F83": 3.02, "N85–H84": 1.57, "Si41–H86": 4.73, "F83–H84": 0.99, "N85–H86": 1.01, "Si49–Si41": 2.35}}, {"state": "saddle 1", "is": "a saddle", "energy_eV": -0.81, "lengths_Å": {"Si49–F83": 2.2, "N85–H84": 1.32, "Si41–H86": 4.41, "F83–H84": 1.11, "N85–H86": 1.02, "Si49–Si41": 2.38}, "angles_deg": {"H84–F83–Si49": 111, "Si41–Si49–F83": 82, "F83–H84–N85": 177, "H86–N85–H84": 112, "N85–H86–Si41": 82, "Si49–Si41–H86": 73}, "imaginary_wavenumber_per_cm": 170, "bonded_neighbours_Å": {"Si41": "Si50 2.36, Si37 2.37, Si49 2.38, Si34 2.38", "Si49": "F80 1.61, F81 1.62, F83 2.20, Si41 2.38, Si48 2.38", "F83": "H84 1.11, Si49 2.20", "H84": "F83 1.11, N85 1.32", "N85": "H87 1.01, H86 1.02, H88 1.02, H84 1.32", "H86": "N85 1.02"}, "loewdin_charges_e": {"Si41": -0.03, "Si49": 1.27, "F83": -0.5, "H84": 0.39, "N85": -0.64, "H86": 0.35, "mean of all atoms": 0.04}, "gap_eV": {"r²SCAN+rVV10": 1.68, "HSE06-D3(BJ)": 2.12}, "dipole_e_Å": 0.56}, {"state": "intermediate 1", "is": "a minimum", "energy_eV": -0.99, "lengths_Å": {"Si49–F83": 1.76, "N85–H84": 1.07, "Si41–H86": 4.17, "F83–H84": 1.51, "N85–H86": 1.02, "Si49–Si41": 2.42}}, {"state": "intermediate 2", "is": "a minimum", "energy_eV": -0.99, "lengths_Å": {"Si49–F83": 1.76, "N85–H84": 1.01, "Si41–H86": 3.56, "F83–H84": 3.13, "N85–H86": 1.07, "Si49–Si41": 2.41}}, {"state": "saddle 2", "is": "a saddle", "energy_eV": -0.54, "lengths_Å": {"Si49–F83": 1.62, "N85–H84": 1.02, "Si41–H86": 2.49, "F83–H84": 3.09, "N85–H86": 1.05, "Si49–Si41": 2.95}, "angles_deg": {"H84–F83–Si49": 89, "Si41–Si49–F83": 72, "F83–H84–N85": 96, "H86–N85–H84": 108, "N85–H86–Si41": 170, "Si49–Si41–H86": 63}, "imaginary_wavenumber_per_cm": 53, "bonded_neighbours_Å": {"Si41": "Si37 2.35, Si50 2.37, Si34 2.40", "Si49": "F81 1.62, F83 1.62, F80 1.62, Si48 2.35", "F83": "Si49 1.62", "H84": "N85 1.02", "N85": "H84 1.02, H87 1.02, H88 1.03, H86 1.05", "H86": "N85 1.05"}, "loewdin_charges_e": {"Si41": -0.25, "Si49": 1.5, "F83": -0.49, "H84": 0.4, "N85": -0.5, "H86": 0.34, "mean of all atoms": 0.04}, "gap_eV": {"r²SCAN+rVV10": 1.31, "HSE06-D3(BJ)": 1.71}, "dipole_e_Å": 0.71}, {"state": "intermediate 3", "is": "a minimum", "energy_eV": -0.58, "lengths_Å": {"Si49–F83": 1.6, "N85–H84": 1.02, "Si41–H86": 2.27, "F83–H84": 2.51, "N85–H86": 1.08, "Si49–Si41": 3.51}}, {"state": "intermediate 4", "is": "a minimum", "energy_eV": -0.6, "lengths_Å": {"Si49–F83": 1.6, "N85–H84": 1.02, "Si41–H86": 2.25, "F83–H84": 2.69, "N85–H86": 1.09, "Si49–Si41": 3.55}}, {"state": "saddle 3", "is": "a saddle", "energy_eV": -0.49, "lengths_Å": {"Si49–F83": 1.59, "N85–H84": 1.01, "Si41–H86": 1.84, "F83–H84": 2.61, "N85–H86": 1.35, "Si49–Si41": 3.72}, "angles_deg": {"H84–F83–Si49": 112, "Si41–Si49–F83": 59, "F83–H84–N85": 91, "H86–N85–H84": 107, "N85–H86–Si41": 162, "Si49–Si41–H86": 51}, "imaginary_wavenumber_per_cm": 1049, "stiff_vibrations_per_cm": [1623, 1633, 2098, 3446, 3575, 3590], "bonded_neighbours_Å": {"Si41": "H86 1.84, Si37 2.34, Si50 2.34, Si34 2.39", "Si49": "F80 1.59, F83 1.59, F81 1.60, Si48 2.31", "F83": "Si49 1.59", "H84": "N85 1.01", "N85": "H84 1.01, H88 1.01, H87 1.01, H86 1.35", "H86": "N85 1.35, Si41 1.84"}, "loewdin_charges_e": {"Si41": -0.18, "Si49": 1.61, "F83": -0.48, "H84": 0.36, "N85": -0.6, "H86": 0.17, "mean of all atoms": 0.04}, "gap_eV": {"r²SCAN+rVV10": 1.49, "HSE06-D3(BJ)": 1.92}, "dipole_e_Å": 0.4}, {"state": "the path's end", "is": "a minimum", "energy_eV": -1.53, "lengths_Å": {"Si49–F83": 1.59, "N85–H84": 1.01, "Si41–H86": 1.49, "F83–H84": 3.03, "N85–H86": 3.41, "Si49–Si41": 3.74}, "stiff_vibrations_per_cm": [1655, 1660, 2161, 2178, 3456, 3579, 3582], "bonded_neighbours_Å": {"Si41": "H86 1.49, Si37 2.33, Si50 2.34, Si34 2.37", "Si49": "F81 1.59, F80 1.59, F83 1.59, Si48 2.33", "F83": "Si49 1.59", "H84": "N85 1.01", "N85": "H88 1.01, H87 1.01, H84 1.01", "H86": "Si41 1.49"}, "loewdin_charges_e": {"Si41": 0.16, "Si49": 1.64, "F83": -0.47, "H84": 0.32, "N85": -0.79, "H86": -0.1, "mean of all atoms": 0.04}, "gap_eV": {"r²SCAN+rVV10": 1.8, "HSE06-D3(BJ)": 2.24}, "dipole_e_Å": 0.12}, {"state": "the surface after the step", "is": "a minimum", "lengths_Å": {"Si49–F83": 1.59, "Si41–H86": 1.49, "Si49–Si41": 3.71}, "stiff_vibrations_per_cm": [2154, 2170], "bonded_neighbours_Å": {"Si41": "H86 1.49, Si37 2.32, Si50 2.34, Si34 2.37", "Si49": "F81 1.58, F80 1.59, F83 1.59, Si48 2.33", "F83": "Si49 1.59", "H86": "Si41 1.49"}, "loewdin_charges_e": {"Si41": 0.16, "Si49": 1.66, "F83": -0.47, "H86": -0.1, "mean of all atoms": 0.04}, "gap_eV": {"r²SCAN+rVV10": 1.81, "HSE06-D3(BJ)": 2.25}, "band_edges_from_the_vacuum_eV": {"r²SCAN+rVV10": {"highest_filled": -5.55, "lowest_empty": -3.74}, "HSE06-D3(BJ)": {"highest_filled": -5.82, "lowest_empty": -3.57}}, "dipole_e_Å": -0.16}, {"state": "the leaving gas", "is": "a molecule of NH₃", "lengths_Å": {"N85–H84": 1.01}, "stiff_vibrations_per_cm": [1670, 1671, 3472, 3592, 3593], "bonded_neighbours_Å": {"H84": "N85 1.01", "N85": "H87 1.01, H84 1.01, H88 1.01"}, "loewdin_charges_e": {"H84": 0.33, "N85": -0.82, "mean of all atoms": 0.04}, "homo_lumo_gap_eV": {"r²SCAN+rVV10": 6.23, "HSE06-D3(BJ)": 6.76}}]}, "structures": {"about": "Positions in Å of the reacting groups and the atoms that hold them, with the vacuum along +z. The minima and saddles are r²SCAN+rVV10's. The slab is periodic in its plane, so two bonded atoms may be printed a cell apart.", "the path's start": "Si34 2.72 8.18 12.47; Si37 5.38 5.41 12.32; Si41 4.13 6.78 13.79; Si48 1.38 4.00 13.69; Si49 2.57 5.51 15.01; Si50 5.97 7.68 14.95; F80 1.43 6.45 15.60; F81 3.19 4.73 16.27; F83 3.44 7.40 17.20; H84 4.11 6.82 17.63; N85 5.16 5.82 18.23; H86 6.12 6.05 18.01; H87 5.09 5.70 19.23; H88 4.96 4.92 17.79", "saddle 1": "Si34 2.72 8.17 12.48; Si37 5.37 5.40 12.33; Si41 4.11 6.76 13.81; Si48 1.42 4.05 13.71; Si49 2.60 5.52 15.16; Si50 5.97 7.69 14.92; F80 1.30 6.30 15.70; F81 3.12 4.42 16.22; F83 3.45 6.79 16.74; H84 4.26 6.27 17.28; N85 5.22 5.59 17.88; H86 6.14 5.94 17.63; H87 5.13 5.60 18.89; H88 5.15 4.63 17.56", "saddle 2": "Si34 2.76 8.10 12.53; Si37 5.38 5.43 12.32; Si41 4.03 6.57 13.87; Si48 1.32 4.03 13.73; Si49 1.88 5.42 15.54; Si50 5.91 7.67 14.80; F80 0.38 5.34 16.16; F81 2.72 4.58 16.64; F83 2.12 6.95 16.01; H84 4.36 5.93 17.89; N85 4.99 5.64 17.15; H86 4.60 5.97 16.23; H87 5.92 6.02 17.26; H88 5.00 4.61 17.08", "saddle 3": "Si34 2.75 8.09 12.53; Si37 5.40 5.43 12.31; Si41 4.11 6.63 13.85; Si48 1.28 3.99 13.74; Si49 1.33 5.09 15.77; Si50 5.96 7.71 14.80; F80 -0.19 5.12 16.26; F81 2.10 4.27 16.92; F83 1.78 6.60 16.04; H84 4.04 6.71 17.35; N85 4.37 5.87 16.89; H86 4.09 6.01 15.58; H87 5.37 5.78 17.02; H88 3.88 5.06 17.27", "the path's end": "Si34 2.71 8.14 12.48; Si37 5.48 5.42 12.24; Si41 4.22 6.76 13.67; Si48 1.27 3.99 13.78; Si49 1.51 5.21 15.75; Si50 5.95 7.65 14.96; F80 0.04 5.21 16.36; F81 2.43 4.55 16.86; F83 1.88 6.76 15.77; H84 4.31 6.23 17.50; N85 5.18 5.72 17.43; H86 3.53 5.69 14.45; H87 5.83 6.16 18.07; H88 5.00 4.79 17.78"}, "run_times": ["r²SCAN+rVV10 relaxation, with the learned potential PET-MAD choosing the steps, 12 runs (80 to 88 atoms): 23 to 54 s each on 16 vCPUs (AMD EPYC, Intel Xeon).", "r²SCAN+rVV10 single point, with a search for lower electronic states, 21 runs (80 to 88 atoms): 44 to 222 s each on 16 vCPUs (AMD EPYC, Intel Xeon).", "search for the lowest product with the learned potential PET-MAD and D3(BJ), 3 runs (82 to 88 atoms): 173 to 274 s each on 16 vCPUs (AMD EPYC, Intel Xeon).", "r²SCAN+rVV10 relaxation of a molecule in the DFT code, with the learned potential PET-MAD choosing the steps, 4 runs (2 to 4 atoms): 11 to 21 s each on 8 vCPUs (AMD EPYC).", "r²SCAN+rVV10 single point of a molecule in the DFT code, with a search for lower electronic states, 4 runs (2 to 4 atoms): 13 to 21 s each on 8 vCPUs (AMD EPYC).", "relaxations with the learned potential PET-MAD and D3(BJ) (82 atoms): 130 s on 8 vCPUs (AMD EPYC).", "search for the step's paths with the learned potential PET-MAD and D3(BJ) (88 atoms): 2,300 s on 16 vCPUs (AMD EPYC).", "starts for a second search with the learned potential PET-MAD and D3(BJ) (88 atoms): 166 s on 8 vCPUs (AMD EPYC).", "searches for saddles and their ends with a learned potential, and not DFT (88 atoms): 81 s on one shared H100.", "single points on a second search's paths with the learned potential PET-MAD and D3(BJ) (88 atoms): 147 s on 4 vCPUs (Intel Xeon).", "r²SCAN+rVV10 search for saddles and their ends in the DFT code, with the learned potential PET-MAD choosing the steps (88 atoms): 878 s on 16 vCPUs (AMD EPYC).", "first guesses at the step's saddles with the learned potential PET-MAD and D3(BJ) (84 atoms): 258 s on 16 vCPUs (AMD EPYC).", "relaxations with a learned potential, and not DFT (84 atoms): 34 s on one shared H100.", "checks of the proposed structures with the learned potential PET-MAD and D3(BJ) (84 atoms): 19 s on 8 vCPUs (AMD EPYC).", "rev-vdW-DF2 single point of a molecule in the DFT code, with a search for lower electronic states, 3 runs (2 to 4 atoms): 9 to 15 s each on 8 vCPUs (AMD EPYC).", "RPBE single point of a molecule in the DFT code, with a search for lower electronic states, 3 runs (2 to 4 atoms): 6 to 8 s each on 8 vCPUs (AMD EPYC).", "HSE06-D3(BJ) single point of a molecule in the DFT code, with a search for lower electronic states, 3 runs (2 to 4 atoms): 11 to 13 s each on 8 vCPUs (AMD EPYC).", "ωB97M-V single point of a molecule in the DFT code, with a search for lower electronic states, 3 runs (2 to 4 atoms): 30 to 43 s each on 8 vCPUs (AMD EPYC).", "rev-vdW-DF2 single point, with a search for lower electronic states (82 atoms): 46 s on 16 vCPUs (AMD EPYC).", "RPBE single point, with a search for lower electronic states (82 atoms): 46 s on 16 vCPUs (Intel Xeon).", "HSE06-D3(BJ) single point, with a search for lower electronic states (82 atoms): 14 s on one H200.", "ωB97M-V single point, with a search for lower electronic states (82 atoms): 34 s on one H200.", "rev-vdW-DF2 single points on 6 structures in the DFT code, with a search for lower electronic states (88 atoms): 234 s on 16 vCPUs (AMD EPYC).", "RPBE single points on 6 structures in the DFT code, with a search for lower electronic states (88 atoms): 160 s on 16 vCPUs (AMD EPYC).", "HSE06-D3(BJ) single points on 6 structures in the DFT code, with a search for lower electronic states (88 atoms): 115 s on one H200.", "ωB97M-V single points on 6 structures in the DFT code, with a search for lower electronic states (88 atoms): 260 s on one H200.", "r²SCAN+rVV10 force constants by finite differences in the DFT code, 7 runs (82 to 88 atoms): 350 to 654 s each on 16 vCPUs (AMD EPYC).", "r²SCAN+rVV10 force constants by finite differences in the DFT code, 3 runs (2 to 4 atoms): 25 to 72 s each on 8 vCPUs (AMD EPYC).", "single points of a molecule or a capped cluster in HSE06-D3(BJ), ωB97M-V, r²SCAN+rVV10, in a triple-zeta basis, in the DFT code, 10 runs (2 to 26 atoms): 3 to 28 s each on 8 vCPUs (AMD EPYC).", "CCSD(T) of a molecule or a capped cluster in a triple-zeta basis, with MP2 in a quadruple-zeta one, in the DFT code, 2 runs (20 to 22 atoms): 89 to 108 s each on 16 vCPUs (AMD EPYC).", "CCSD(T) of a molecule or a capped cluster in a triple-zeta basis, with MP2 in a quadruple-zeta one, in the DFT code, 3 runs (2 to 4 atoms): 4 s each on 8 vCPUs (AMD EPYC).", "CCSD(T) of a molecule or a capped cluster in a triple-zeta basis, with MP2 in a quadruple-zeta one, in the DFT code, 5 runs (26 atoms): 76 to 112 s each on 32 vCPUs (AMD EPYC, Intel Xeon)."]}